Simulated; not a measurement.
{"formula": "YZr5O12", "space_group": "P1", "property": "surface energy and band edges", "of": {"face": "(0 1 0)", "terminations": ["O, with Zr at 0.09 Å beneath it as cut", "O, with Zr at 0.28 Å beneath it as cut"]}, "method": {"name": "r²SCAN on a slab", "program": "dft"}, "notes": ["The cut breaks 15.6 Zr–O (2.09 to 2.32 Å) and 5.2 Y–O (2.25 to 2.54 Å) bonds per nm², for the two new faces together.", "The slab's two sides differ, so its energy and stress are their means, and any pair of numbers is in the order of the terminations.", "The slab is bare and stoichiometric. A learned potential (PET-OMat) chose its cut.", "The remaining notes are on the crystal's structure and ground state.", "Where the moments lie on non-metals, the gap in r²SCAN can be far narrower than a hybrid functional's.", "r²SCAN can choose the wrong magnetic order, or give one to a crystal that really has none."], "caution": "Some of these results are doubtful; see the notes after them.", "values": {"mean_surface_energy_J_per_m2": null, "ionisation_energy_eV": null, "electron_affinity_eV": null}, "structure": {"cell": {"a": 5.208, "b": 6.372, "c": 7.371, "alpha": 107.68, "beta": 90.59, "gamma": 113.01}, "sites": [["Y", "1a", 0, 0, 0], ["Zr", "1a", 0.0631, 0.0391, 0.5143], ["Zr", "1a", 0.346, 0.7063, 0.1787], ["Zr", "1a", 0.3553, 0.6761, 0.6393], ["Zr", "1a", 0.6889, 0.318, 0.839], ["Zr", "1a", 0.6961, 0.3375, 0.3588], ["O", "1a", 0.0029, 0.6427, 0.9738], ["O", "1a", 0.0753, 0.6946, 0.4027], ["O", "1a", 0.2668, 0.974, 0.7522], ["O", "1a", 0.2939, 0.0556, 0.2571], ["O", "1a", 0.3798, 0.399, 0.0015], ["O", "1a", 0.453, 0.3384, 0.6125], ["O", "1a", 0.5006, 0.5799, 0.3836], ["O", "1a", 0.532, 0.7352, 0.9198], ["O", "1a", 0.7491, 0.9858, 0.3006], ["O", "1a", 0.7742, 0.0038, 0.7105], ["O", "1a", 0.804, 0.2677, 0.0912], ["O", "1a", 0.9709, 0.3797, 0.5941]], "relaxed_in": "r²SCAN", "starting_structure": "a calculated one from the Alexandria database", "slab": {"atoms": 216, "thickness_A": 16.6, "surface_cell": {"a": 8.98, "b": 17.34, "gamma": 99.7}}}, "ground_state": {"method": "r²SCAN", "program": "dft", "energy_above_hull_meV_per_atom": 87, "magnetic_order": "ferromagnetic"}, "notes_on_the_results": {"notes": ["As cut, the slab has an electric field inside, from a polar cut or from charge that passes between its sides, and it wasn't relaxed. Another termination of this face needn't have one. Such a field tilts a slab's levels, and makes its energy depend on its thickness. So its figures are unreliable, and none is given as a value.", "The remaining notes are on the crystal's structure and ground state.", "The crystal's relaxation began in space group C2 with 18 atoms in the primitive cell, and didn't keep that symmetry."], "on_the_method": {"known_error": "None applies, since it gives no value."}}, "run_times": {"this_property": ["The learned potential PET-OMat, first guess at the structure, which DFT may not use (72 atoms): 15 s on 4 vCPUs (Intel Xeon).", "The learned potential PET-OMat, screening and relaxations of candidate slabs, 9 runs: from 8 s (at most 96 atoms) to 5.4 min (at most 200 atoms, 1 face) on 16 vCPUs, summing to 24 min.", "r²SCAN single point, 17 runs (spin-polarised): from 1.8 min (144 atoms, 6 k-points, cell with vacuum) to 17 min (216 atoms, 10 k-points, cell with vacuum) on 16 vCPUs, summing to 2.1 h.", "r²SCAN single point, 10 runs (spin-polarised): from 7.3 min (72 atoms, 336 k-points) to 27 min (216 atoms, 27 k-points, cell with vacuum) on 32 vCPUs (Intel Xeon), summing to 2.5 h.", "r²SCAN relaxation in a fixed cell (144 atoms, 6 k-points, spin-polarised, cell with vacuum, 10 steps): 11 min on 16 vCPUs (Intel Xeon).", "r²SCAN relaxation in a fixed cell, 2 runs (15 k-points, spin-polarised, cell with vacuum): 15 min (144 atoms, 6 steps) and 50 min (216 atoms, 12 steps) on 32 vCPUs (Intel Xeon).", "HSE06 single point with band energies (18 atoms, 48 k-points, bands at 3 k-points, spin-polarised): 1.8 min on 16 vCPUs (Intel Xeon).", "r²SCAN single point with band energies, 2 runs (18 atoms, bands at 1 k-point, spin-polarised): 11 s (48 k-points) and 22 s (112 k-points) on 16 vCPUs (Intel Xeon).", "HSE06 single point (144 atoms, 6 k-points, spin-polarised, cell with vacuum): 21 min on 32 vCPUs (Intel Xeon).", "Together these used 169 vCPU-hours.", "These runs were for 7 cuts of its faces together."]}}